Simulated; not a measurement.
{"subject": "InGaZnO₄ with B on 11.1% of the Ga sites (1.4×10²¹ cm⁻³)", "series": ["Dopants on 11.1% of the Ga sites of InGaZnO₄ (1.4×10²¹ cm⁻³)", "B on Ga in InGaZnO₄"], "host": {"name": "InGaZnO₄", "space_group": "R3m", "conventional_vectors_ang": {"a": [-1.655, 2.867, 0.0], "b": [3.311, 0.0, 0.0], "c": [0.0, 0.0, -25.765]}, "about": "Its lattice was relaxed beforehand in our DFT code, with r²SCAN. It's a crystal with its Ga and Zn in separate layers. Real IGZO has those mixed, and in transistors is mostly amorphous.", "conduction_edge_at": "Γ", "valence_edge_at": "0.33 of the way from Γ to Z"}, "cell": {"about": "One neutral dopant in a periodic cell with the undoped lattice, so the dopants form an ordered array, all of them substitutional, with no pairs, clusters or compensating defects. It doesn't show whether so much can be dissolved, or how much of it would be active in a real sample. In particular, one neutral dopant can't form a negative DX centre by taking another's electron.", "formula": "Zn9In9Ga8O36B", "nearest_dopants_apart_ang": 9.9, "vectors_ang": [[-4.966, 8.601, 0.0], [9.932, 0.0, 0.0], [4.966, -0.956, -8.588]]}, "structure": {"method": "r²SCAN in VASP 6.6.1 (our patched build), on a k-mesh of 3×3×3, through Γ, with our own optimiser. PBEsol first relaxed 6 starts with no symmetry in a cell of 63 atoms: the dopant on its site, with its neighbours moved out or in, with a bond broken in either of two ways, and shaken. r²SCAN then relaxed the lowest few there, each with the symmetry that it nearly had, and the best once more with no symmetry and a bond stretched. A form with less symmetry is taken only if it's lower by about 0.03 eV. In r²SCAN, a dopant whose valence differs from the replaced atom's began with a moment, and unless one is given lost it, or was lower without it. A hybrid's own relaxation, which wasn't run, might trap a carrier that this leaves free.", "site": "Ga site, beside 5 O", "point_group": "m", "dopant's_move_ang": 0.43, "bonds_ang": ["O 1.486", "O 1.548", "O 1.548", "O 1.557", "O 3.242"], "the_replaced_atom's_bonds_ang": ["O 1.911", "O 1.911", "O 1.911", "O 1.954", "O 1.971"], "atoms_near_the_dopant_ang": ["B 0.000 0.000 0.000", "O 0.000 -0.018 1.486", "O -1.278 0.738 -0.467", "O 1.278 0.738 -0.467", "O 0.000 -1.478 -0.489", "In -1.646 0.967 2.605", "In 1.646 0.967 2.605", "Ga 1.605 -2.778 -0.432", "Ga -1.605 -2.778 -0.432", "O 0.000 -0.001 -3.242", "Ga 3.232 0.001 -0.395", "Ga -3.232 0.001 -0.395", "Ga -1.601 2.804 -0.436", "Ga 1.602 2.804 -0.436", "In 0.000 -1.914 2.701", "Zn -1.628 0.940 -2.962", "Zn 1.628 0.940 -2.962", "Zn 0.000 -1.882 -2.995", "O 1.582 -2.820 1.500", "O -1.582 -2.820 1.500", "O -1.610 2.834 1.470", "O 1.610 2.834 1.470", "O 3.284 0.054 1.523", "O -3.284 0.054 1.523", "O 3.306 -1.911 -0.432", "O -3.306 -1.911 -0.432", "O 0.000 3.829 -0.538", "O 3.267 0.026 -2.343", "O -3.267 0.026 -2.343", "O 1.609 -2.858 -2.368", "O -1.609 -2.858 -2.368", "O -1.689 2.824 -2.363", "O 1.689 2.824 -2.363", "O 1.670 -0.943 3.670", "O -1.670 -0.943 3.670", "O 0.000 1.900 3.683"], "other_forms": [{"energy_over_it_eV": 0.25, "site": "Ga site, beside 5 O", "point_group": "m", "dopant's_move_ang": 0.48, "bonds_ang": ["O 1.506", "O 1.547", "O 1.554", "O 1.554", "O 2.736"]}], "notes": ["This cell's shape keeps only a mirror of the crystal's symmetry.", "Another site or form lies close, and the other methods might prefer it."]}, "lattice_strain": {"method": "r²SCAN in VASP 6.6.1 (our patched build): the doped cell's stress, less the undoped cell's and corrected for the plane waves' cutoff and the forces left on its atoms, over the host's stiffness. This is the strain that would free the cell, to first order, averaged over the dopant's orientations. It includes the free carriers' own effect. The bands below are at the undoped lattice, and the gap's further change is the undoped host's under this strain, in r²SCAN.", "known_error": "Against measured lattices, for 17 dopants in Si, Ge, diamond, GaAs, GaSb and two oxides, the median error in the strain over the dopants' density was 0.25 Å³, or 9%, with every sign right, which passed our check. In those oxides, Nb's in SrTiO₃ was 1% too large, and Sn's in In₂O₃ 37% too small. It has no layered host.", "mean_linear_strain_percent": -0.483, "by_axis_percent": {"across c": -0.721, "along c": -0.005}, "linear_strain_over_the_dopants'_density_ang3": -3.54, "gap's_further_change_eV": 0.044}, "bands": {"method": "Each method is a self-consistent run in VASP 6.6.1 (our patched build) on the structure above, with a Gaussian smearing of 0.08 eV and no spin–orbit coupling. Our own script unfolds its orbitals by projecting them on the host's Bloch states. A doped cell's band edge is where most of the weight of the host's edge state has gone, so the dopant's own states may lie in the gap beyond it. Where the dopant splits degenerate states, an edge or valley is the mean of those that fold onto one k-point of the cell. Changes are from the same cell with no dopant, and an edge's own shift is against the mean potential at the cores of the host's atoms beyond the dopant's neighbours. A share on an atom is that of the weight within all the atoms' spheres. Carriers count as free where over half of their orbital (or 35%, if that gives a whole number of them) lies on the host's few states nearest the edge, or nearly all on its nearest dozen, and the edge itself holds some. Two filled orbitals that share one such state evenly count as one. The plane waves reach 430 eV, with the PAW files B_GW, Ga_d_GW, In_d_GW, O_GW and Zn_GW. The array folds host states near the conduction edge onto each other, and the dopant's self-consistent potential mixes them. The scattering potential is the root-mean-square matrix element between those that first become nearly level, about 1.51 eV from the edge and 0.73 Å⁻¹ apart, times the cell's volume. Where a second band is nearly level at the same wavevector, the mean includes the element with it too, which may be zero by symmetry. In the Born approximation the rate of scattering between them goes as its square. It isn't a mobility, and says nothing of scattering between other states. It's left out where the dopant mixes them strongly with further levels. Levels are from the doped cell's valence edge, and their ranges are over the k-points that were run. The dopant's own are the states with over a quarter of their weight on it, within the energies that were looked at. For these levels, an edge that isn't well defined is taken as the undoped cell's, aligned by the potential at the cores, or, in a cell with no free carriers or partly filled band, as its lowest empty level, if that is higher.", "known_error": "For 11 isovalent dopants in tetrahedral hosts and In₂O₃, HSE06's change of gap, with the lattice free, always had the measured sign, and a median error of 0.02 eV, or 18% (15 to 34% in the meta-GGAs). It missed our check on the differences between one host's dopants. In our tests on F in ZnO and Al in Si, a cutoff of 620 eV with finer grids moved the meta-GGAs' change of gap, Fermi level and mass by at most 1%. For Al in 54 atoms of Si, a finer k-mesh moved HSE06's by 3%, 1% and under 1%. The array's shape matters. For 147 dopants in two shapes of cell, scaled to one concentration, r²SCAN's change of gap differed by a median of 0.012 eV (28% of it), and for one in ten by over 0.04 eV, or more than its own size. ", "HSE06, a screened hybrid": {"k_mesh": "2×2×2, shifted off Γ", "spin": "It was run without spin.", "outcome": "It gives no free carriers.", "undoped_gap_eV": 2.995, "conduction_edge": {"shift_eV": -0.034, "weight_kept_percent": 93, "on_the_dopant_percent": 1.0}, "valence_edge": {"note": "It isn't well defined, since the dopant spreads its weight over levels that lie well apart.", "split_between": [{"shift_eV": -0.187, "weight_percent": 45}, {"shift_eV": 0.272, "weight_percent": 19}, {"shift_eV": 0.319, "weight_percent": 16}]}, "gap_between_the_cell's_filled_and_empty_bands_at_the_k_points_run_eV": 2.626, "conduction_band_at_the_level_that_one_electron_for_each_dopant_would_reach": {"slope_over_the_undoped_band's": 0.97, "with_only_the_seven_nearest_put_down_to_the_array": 0.97, "with_the_array's_own_slowing": 0.95, "weight_kept_percent": 89, "on_the_dopant_percent": 0.8, "mostly_in_its_shell": "s", "on_the_replaced_atom_when_undoped_percent": 1.8}, "scattering_potential_for_electrons_eV_ang3": 52.0, "impurity_bands_in_the_gap": [{"mean_eV": 0.2, "range_eV": [0.05, 0.33], "filled_percent": 100, "on_the_dopant_percent": 0, "on_its_neighbours_percent": 40, "can_hold_electrons": 6}], "energies_looked_at_eV": [-1.2, 6.5]}, "r²SCAN, a meta-GGA": {"k_mesh": "5×5×5, through Γ", "spin": "It was run without spin.", "outcome": "It gives no free carriers.", "undoped_gap_eV": 1.749, "conduction_edge": {"shift_eV": -0.028, "weight_kept_percent": 92, "on_the_dopant_percent": 0.9}, "valence_edge": {"note": "It isn't well defined, since the dopant spreads its weight over levels that lie well apart.", "split_between": [{"shift_eV": -0.23, "weight_percent": 43}, {"shift_eV": 0.245, "weight_percent": 21}, {"shift_eV": 0.287, "weight_percent": 18}]}, "gap_between_the_cell's_filled_and_empty_bands_at_the_k_points_run_eV": 1.421, "conduction_band_at_the_level_that_one_electron_for_each_dopant_would_reach": {"slope_over_the_undoped_band's": 0.97, "with_only_the_seven_nearest_put_down_to_the_array": 0.96, "with_the_array's_own_slowing": 0.95, "weight_kept_percent": 88, "on_the_dopant_percent": 0.8, "mostly_in_its_shell": "s", "on_the_replaced_atom_when_undoped_percent": 1.8}, "scattering_potential_for_electrons_eV_ang3": 48.0, "impurity_bands_in_the_gap": [{"mean_eV": 0.2, "range_eV": [0.11, 0.3], "filled_percent": 100, "on_the_dopant_percent": 0, "on_its_neighbours_percent": 30, "can_hold_electrons": 4}], "energies_looked_at_eV": [-1.3, 5.2]}, "TASK, a meta-GGA made for band gaps": {"k_mesh": "5×5×5, through Γ", "spin": "It was run without spin.", "outcome": "It gives no free carriers.", "undoped_gap_eV": 2.672, "conduction_edge": {"shift_eV": -0.048, "weight_kept_percent": 92, "on_the_dopant_percent": 1.0}, "valence_edge": {"note": "It isn't well defined, since the dopant spreads its weight over levels that lie well apart.", "split_between": [{"shift_eV": -0.249, "weight_percent": 42}, {"shift_eV": 0.297, "weight_percent": 21}, {"shift_eV": 0.34, "weight_percent": 18}]}, "gap_between_the_cell's_filled_and_empty_bands_at_the_k_points_run_eV": 2.273, "conduction_band_at_the_level_that_one_electron_for_each_dopant_would_reach": {"slope_over_the_undoped_band's": 0.97, "with_only_the_seven_nearest_put_down_to_the_array": 0.96, "with_the_array's_own_slowing": 0.94, "weight_kept_percent": 87, "on_the_dopant_percent": 0.8, "mostly_in_its_shell": "s", "on_the_replaced_atom_when_undoped_percent": 2.1}, "scattering_potential_for_electrons_eV_ang3": 54.0, "impurity_bands_in_the_gap": [{"mean_eV": 0.26, "range_eV": [0.16, 0.35], "filled_percent": 100, "on_the_dopant_percent": 0, "on_its_neighbours_percent": 29, "can_hold_electrons": 4}], "energies_looked_at_eV": [-1.4, 6.1]}, "LAK, a meta-GGA made for gaps and bonding": {"k_mesh": "5×5×5, through Γ", "spin": "It was run without spin.", "outcome": "It gives no free carriers.", "undoped_gap_eV": 1.981, "conduction_edge": {"shift_eV": -0.04, "weight_kept_percent": 92, "on_the_dopant_percent": 0.9}, "valence_edge": {"note": "It isn't well defined, since the dopant spreads its weight over levels that lie well apart.", "split_between": [{"shift_eV": -0.239, "weight_percent": 43}, {"shift_eV": 0.261, "weight_percent": 21}, {"shift_eV": 0.302, "weight_percent": 18}]}, "gap_between_the_cell's_filled_and_empty_bands_at_the_k_points_run_eV": 1.628, "conduction_band_at_the_level_that_one_electron_for_each_dopant_would_reach": {"slope_over_the_undoped_band's": 0.97, "with_only_the_seven_nearest_put_down_to_the_array": 0.97, "with_the_array's_own_slowing": 0.94, "weight_kept_percent": 88, "on_the_dopant_percent": 0.8, "mostly_in_its_shell": "s", "on_the_replaced_atom_when_undoped_percent": 1.9}, "scattering_potential_for_electrons_eV_ang3": 50.0, "impurity_bands_in_the_gap": [{"mean_eV": 0.22, "range_eV": [0.13, 0.31], "filled_percent": 100, "on_the_dopant_percent": 0, "on_its_neighbours_percent": 30, "can_hold_electrons": 4}], "energies_looked_at_eV": [-1.4, 5.4]}, "agreement": "The methods agree on the number of free carriers."}, "run_times": ["PBEsol relaxation of a doped cell in VASP, 6 runs (63 atoms): 787 to 1,992 s each on 8 vCPUs (AMD EPYC).", "r²SCAN relaxation of a doped cell in VASP, 4 runs (63 atoms): 2,117 to 5,631 s each on 32 vCPUs (AMD EPYC, Intel Xeon).", "r²SCAN stress of the doped cell in VASP (63 atoms): 3,763 s on 32 vCPUs (AMD EPYC).", "r²SCAN stress of the undoped cell in VASP (63 atoms): 3,792 s on 32 vCPUs (AMD EPYC).", "r²SCAN bands of the doped cell in VASP (63 atoms): 1,814 s on 32 vCPUs (AMD EPYC).", "r²SCAN bands of the undoped cell in VASP (63 atoms): 2,263 s on 32 vCPUs (AMD EPYC).", "TASK bands of the doped cell in VASP (63 atoms): 3,736 s on 32 vCPUs (AMD EPYC).", "TASK bands of the undoped cell in VASP (63 atoms): 4,301 s on 32 vCPUs (AMD EPYC).", "LAK bands of the doped cell in VASP (63 atoms): 1,973 s on 32 vCPUs (Intel Xeon).", "LAK bands of the undoped cell in VASP (63 atoms): 1,437 s on 32 vCPUs (Intel Xeon).", "HSE06 bands of the doped cell in VASP (63 atoms): 5,614 s on 32 vCPUs (Intel Xeon).", "HSE06 bands of the undoped cell in VASP (63 atoms): 5,249 s on 32 vCPUs (AMD EPYC)."]}